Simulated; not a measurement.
{"formula": "MgHg2CdS4", "space_group": "I-42m", "property": "large polarons", "method": {"name": "r²SCAN+rVV10, by Fröhlich's model and Feynman's solution of it, from the band masses, the Born charges and the vibrations at Γ, with the response to a field in r²SCAN", "program": "dft", "known_error": "In our tests on six simple semiconductors and halides, the electrons' coupling lay within 20% of the value that follows from measurements in five (listed by Devreese, arXiv:cond-mat/0004497) and was half of it in CuCl (whose measured phonon we took from memory), and holes, edges of d or f bands and compounds of Pb, Bi or Po weren't tested."}, "notes": ["Spin–orbit coupling is left out. Where the edge is made of the p, d or f levels of Hg, it can change a mass severalfold, and the other values change with the mass.", "Masses are in electron masses, at the polar phonons' energy from each band edge, and α is the Fröhlich coupling. The model leaves out short-range forces, which can trap a carrier whatever its α.", "The remaining notes are on the crystal's structure and ground state.", "Without spin–orbit coupling, a narrow gap in r²SCAN+rVV10 of a compound of Sb, Te, Hg or Tl can be too wide as well as too narrow."], "caution": "Some of these results are doubtful; see the notes after them.", "structure": {"cell": {"a": 5.839, "c": 11.551}, "sites": [["Mg", "2a", 0, 0, 0], ["Hg", "4d", 0, 0.5, 0.25], ["Cd", "2b", 0, 0, 0.5], ["S", "8i", 0.2431, 0.2431, 0.12]], "relaxed_in": "r²SCAN+rVV10", "starting_structure": "a calculated one from the Alexandria database"}, "values": {"electron_frohlich_coupling": null, "electron_polaron_binding_meV": null, "electron_polaron_mass_m_e": null, "hole_frohlich_coupling": null, "hole_polaron_binding_meV": null, "hole_polaron_mass_m_e": null, "mean_longitudinal_polar_phonon_meV": null}, "ground_state": {"method": "r²SCAN+rVV10", "program": "dft", "energy_above_hull_meV_per_atom": 42, "magnetic_order": "none"}, "notes_on_the_results": {"notes": ["A polar vibration is so soft that the coupling depends on small errors in the forces. The lowest polar one lies at 35 cm⁻¹, and its kinetic energy is 45% Cd, 33% Hg and 16% S. Adding (2.5 meV)² to the square of each vibration's energy changes the coupling by more than our limit of 8%.", "ε∞ is 6.24 and ε₀ is 13.2, and 1/ε∞ − 1/ε₀, as a mean over directions, is 0.0843. The longitudinal polar modes that screen most lie between 5 and 45 meV. One mean stands for them only roughly. Of all this, only ε∞ counts as a value.", "Electrons, at Γ: the conductivity mass is 0.14, and α uses ⟨√m⟩² = 0.14. Summed over the polar modes, α is 0.80, and with a mean phonon of 24 meV the length √(ħ/2mω) is 33.9 Å. The polaron is bound by 19.5 meV, and its mass is 0.16. None of these numbers for the electrons counts as a value, since they rest on that soft vibration.", "Holes, at Γ: the conductivity mass is 0.69, and α uses ⟨√m⟩² = 0.66, over 2 bands. Summed over the polar modes, α is 1.74, and with a mean phonon of 24 meV the length √(ħ/2mω) is 15.5 Å. The polaron is bound by 43.1 meV, and its mass is 1.0. With the band's anisotropy, the coupling is taken to add to the polaron's mass as α = 2.03 would in a round band. The bands' mixing, which is left out, would make the polaron heavier. By direction and band, the masses run from about 0.13 to 2.8 or more, so one mass stands for them only roughly. None of these numbers for the holes counts as a value, since they rest on that soft vibration.", "With so narrow a calculated gap, ε∞ and a light band's mass can be far off, and the polarons' values with them."]}, "run_times": {"this_property": ["r²SCAN+rVV10 finite-difference Γ-point phonons with their ground state (8 atoms, 147 k-points): 39 s on 16 vCPUs (AMD EPYC).", "r²SCAN DFPT permittivity and Born charges with their ground state (8 atoms, 147 k-points, 147-point k-mesh for the density and further k-points of its own for the field's response): 43 s on 16 vCPUs (AMD EPYC).", "r²SCAN+rVV10 single point with band energies (8 atoms, 75 k-points, bands at 49 k-points): 11 s on 4 vCPUs (AMD EPYC).", "Together these used 23 vCPU-minutes."]}}